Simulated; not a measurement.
{"formula": "Cu2GaAlS4", "space_group": "I-4", "property": "thermal expansion", "method": {"name": "the quasi-harmonic approximation to first order (Grüneisen's relation), by finite displacements in r²SCAN", "program": "The DFT code for the forces and stresses, with our own scripts for the phonons and their sums", "known_error": "In our test of r²SCAN on 31 insulators without moments, mostly simple and all bonded in three dimensions, the mean coefficient near 300 K was typically 9% from the measured one, and nine in ten were within 20%, while the seven whose axes were compared, all uniaxial, were typically 1 × 10⁻⁶/K off along an axis and 4 at worst, which a crystal that expands more may exceed."}, "notes": ["The phonons are frozen waves at 3 special wavevectors, in supercells of up to 32 atoms, with the crystal pulled and pushed by up to 0.8%.", "The modes and the stiffness are kept as at 0 K, so above 300 K a real crystal's coefficient usually rises further than these do.", "The full quasi-harmonic approximation, which lets the crystal soften as it swells and here, as a simplification, takes each frequency as a straight line in the strain, tends to overshoot in insulators.", "The listed modes are at the volume of 0 K, and their Grüneisen parameters are for pressure from all sides. A single mode's is less sure than a group's, above all at a low frequency.", "Left out are defects, melting and other changes of phase, and any anharmonicity beyond the modes' shift with strain.", "A mean coefficient is over the directions, and at one temperature unless a range is named. The bulk moduli are Reuss's bound. Those at 0 and 300 K are the static lattice's at those temperatures' volumes, so they have only the softening that comes from swelling. The modes are grouped by frequency, and their Grüneisen parameters are weighted by heat capacity. Those, the thermal pressures and any compliances are at the volume of 0 K with zero-point motion, and the mean coefficient is the thermal pressure over three times the modulus there.", "Wavevectors q are in the reciprocal axes of the conventional cell.", "The remaining notes are on the crystal's structure and ground state.", "r²SCAN puts Cu's and Ag's filled d levels too high, so such a compound's gap is typically 0.6 to 1.1 eV too narrow, and can close."], "structure": {"cell": {"a": 5.308, "c": 10.49}, "sites": [["Cu", "2a", 0, 0, 0], ["Cu", "2c", 0, 0.5, 0.25], ["Ga", "2b", 0, 0, 0.5], ["Al", "2d", 0, 0.5, 0.75], ["S", "8g", 0.2466, 0.2521, 0.626]], "relaxed_in": "r²SCAN", "starting_structure": "a calculated one from the Materials Project"}, "values": {"mean_linear_expansion_at_300_K_1e-6_per_K": 8.9, "expansion_by_axis_at_300_K_1e-6_per_K": {"a": 10.4, "b": 10.4, "c": 5.8}, "thermal_pressure_by_axis_at_300_K_MPa_per_K": {"a": 2.3, "b": 2.3, "c": 2.1}, "compliances_at_0_K_per_TPa": {"S11 + S12": 9.94, "S13": -5.84, "S33": 15.3}, "mean_linear_expansion_by_temperature_1e-6_per_K": {"100 K": 3.9, "200 K": 7.5, "300 K": 8.9, "400 K": 9.5, "500 K": 9.8, "700 K": 10.0, "1000 K": 10.2, "1300 K": 10.2}, "mean_linear_expansion_from_300_to_1000_K_1e-6_per_K": 9.9, "fully_quasi_harmonic_expansion_at_300_K_1e-6_per_K": 9.2, "mean_gruneisen_parameter_at_300_K": 1.15, "mean_frequency_by_third_of_the_modes_cm-1": {"lowest": 91, "middle": 228, "highest": 380}, "gruneisen_parameter_by_third_of_the_modes": {"lowest": 0.5, "middle": 1.7, "highest": 1.4}, "part_of_mean_expansion_by_third_of_the_modes_1e-6_per_K": {"lowest": 1.4, "middle": 4.4, "highest": 3.0}, "thermal_pressure_at_300_K_MPa_per_K": 2.3, "zero_point_swelling_percent_of_volume": 0.6, "volume_at_300_K_Å3_per_atom": 18.67, "density_at_300_K_g_per_cm3": 3.91, "static_bulk_modulus_GPa": 87, "bulk_modulus_at_0_K_GPa": 85, "bulk_modulus_at_300_K_GPa": 83, "heat_capacity_at_constant_pressure_at_300_K_J_per_K_mol_atoms": 22.2, "specific_heat_at_300_K_J_per_g_K": 0.505, "calculated_wavevectors": [{"at": "q = (0, 0, 1/2)", "percent_of_zone": 25.0, "modes_as_cm-1_and_gruneisen_parameter": [[52, 0.1], [52, 0.1], [77, 1.6], [82, 0.1], [82, 0.1], [99, 1.1], [116, 0.8], [123, 0.5], [123, 0.5], [191, 1.69], [191, 1.69], [219, 0.95], [263, 2.26], [263, 2.26], [272, 1.85], [288, 1.81], [321, 1.46], [341, 1.4], [341, 1.4], [346, 1.38], [373, 1.21], [432, 1.35], [432, 1.35], [463, 1.2]]}, {"at": "q = (1/2, 0, 0)", "percent_of_zone": 50.0, "modes_as_cm-1_and_gruneisen_parameter": [[73, 0.1], [78, 0.3], [79, 0.2], [88, 0.3], [102, 1.2], [110, 0.5], [113, 1.5], [126, 0.9], [143, 1.5], [189, 1.24], [202, 1.36], [214, 0.98], [253, 2.29], [271, 2.06], [277, 1.99], [279, 1.87], [306, 1.56], [329, 1.35], [344, 1.42], [360, 1.37], [368, 1.25], [425, 1.38], [444, 1.33], [452, 1.26]]}, {"at": "q = (1/2, 1/2, 1/2)", "percent_of_zone": 25.0, "modes_as_cm-1_and_gruneisen_parameter": [[72, -0.3], [72, 0.0], [77, -0.1], [80, 0.3], [88, 0.7], [94, 0.8], [110, -0.2], [115, 0.4], [155, 1.8], [181, 1.63], [201, 1.45], [211, 1.34], [255, 2.34], [258, 2.29], [277, 1.81], [285, 1.61], [321, 1.57], [335, 1.36], [340, 1.48], [361, 1.38], [366, 1.2], [433, 1.34], [440, 1.35], [441, 1.3]]}]}, "ground_state": {"method": "r²SCAN", "program": "dft", "energy_above_hull_meV_per_atom": 1, "magnetic_order": "none"}, "notes_on_the_results": {"notes": ["As a check, a set that samples the zone more coarsely (2 special wavevectors, in supercells of up to 16 atoms) gives a mean coefficient of 8.8 × 10⁻⁶/K and a mean Grüneisen parameter of 1.14, both at 300 K. Along an axis the two sets' coefficients differ by up to 0.1 × 10⁻⁶/K. Both sets were chosen by the learned potentials PET-OMAD and PET-MAD, which give 8.2 and 8.2 × 10⁻⁶/K for the mean coefficient at 300 K, on structures that the potentials relaxed and DFT didn't.", "In the coarser set of wavevectors, the Grüneisen parameters of the groups of modes differ by up to 0.02, and their mean frequencies by up to 3%.", "Modes with a negative Grüneisen parameter cancel under 1% of what the rest adds to the mean coefficient. In the coarser set that share is 1%.", "In DFT the crystal has no imaginary mode at the wavevectors that were calculated for these numbers, near the volume that zero-point motion gives it. It is stable throughout the zone in the learned potentials PET-OMAD, PET-MAD and PET-OMat, on structures that the potentials relaxed and DFT didn't.", "A separate calculation of its harmonic spectrum, by frozen waves, found no imaginary mode at its own wavevectors."]}, "run_times": {"this_property": ["The learned potential PET-OMAD, relaxation, and quasi-harmonic phonons in supercells (8-atom unit cell): 78 s on 4 vCPUs (Intel Xeon).", "The learned potential PET-MAD, relaxation, and quasi-harmonic phonons in supercells (8-atom unit cell): 1.9 min on 4 vCPUs (Intel Xeon).", "The learned potential PET-OMat, relaxation, and quasi-harmonic phonons in supercells (8-atom unit cell): 81 s on 4 vCPUs (Intel Xeon).", "r²SCAN single point, 16 runs (8 atoms, 144 k-points): 5 to 9 s each on 4 vCPUs (AMD EPYC), summing to 1.9 min.", "r²SCAN single point, 228 runs: from 6 s (16 atoms, 72 k-points) to 40 s (32 atoms, 48 k-points) on 16 vCPUs, summing to 57 min.", "Together these used 16 vCPU-hours."]}}